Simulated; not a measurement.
{"formula": "CaZr2TeO8", "space_group": "Cmmm", "property": "point defect", "of": {"defect": "Sb on Te's site"}, "method": {"name": "HSE06 supercell at one k-point, with the atoms held where r²SCAN left them after a search in PBEsol, and corrected for its size", "program": "VASP 6.6.1, with our DFT code for the band gap and the permittivities, and pydefect 0.10.1 for the correction", "known_error": "Only two deep acceptors' levels were checked, which were 0.06 and 0.13 eV deeper than measured; it binds localised holes less deeply than our study in r²SCAN, by up to 2 eV in the widest gaps."}, "notes": ["Charges from +1 to −1 were calculated, in a supercell of 48 atoms whose images lie 9.5 Å apart. There, at one mean-value k-point, away from Γ, VASP relaxed nine defect structures with PBEsol, and then, with r²SCAN, the best at each charge that the defect held. A relaxation stops, often at its first step in the second functional, once it is predicted to gain under 4 meV more in the first or 8 meV in the second, and that gain is counted. One that runs out of steps may have up to 50 meV left. The size correction (after Kumagai and Oba) uses a static permittivity of 15.9 to 19.2 by axis.", "Only the nearest neighbours are listed, so longer bonds may be left out.", "The remaining notes are on the crystal's structure and ground state.", "The gap in r²SCAN is typically 20 to 30% too narrow, by our tests."], "caution": "Some of these results are doubtful; see the notes after them.", "values": {"host_band_gap_eV": 3.94, "stable_charges": [0, -1], "further_charges_may_be_stable": true, "transition_levels": [{"charges": "0/-1", "above_valence_band_eV": 0.65, "below_conduction_band_eV": 3.29}]}, "structure": {"cell": {"a": 6.759, "b": 6.889, "c": 6.605}, "sites": [["Ca", "2a", 0, 0, 0], ["Zr", "4l", 0, 0.5, 0.2442], ["Te", "2d", 0, 0, 0.5], ["O", "4i", 0, 0.3204, 0], ["O", "4j", 0, 0.285, 0.5], ["O", "8o", 0.195, 0, 0.2894]], "relaxed_in": "r²SCAN", "starting_structure": "a calculated one from the Alexandria database"}, "ground_state": {"method": "r²SCAN", "program": "our DFT code", "energy_above_hull_meV_per_atom": 63, "magnetic_order": "none"}, "notes_on_the_results": {"notes": ["VASP then ran HSE06 on two of the defect's structures and on the perfect cell, with the atoms held. Those are the states that were stable in r²SCAN or might become so, and the hybrid hasn't tested any other charge. The valence-band top is the perfect cell's highest level, moved by r²SCAN's step from its k-point to the true top, and the gap of 3.9 eV is HSE06's by our DFT code. These values leave out spin–orbit coupling, which hardly changes the ground state's gap.", "As the Fermi level rises through the gap, the defect's charge goes from 0 to −1. (0/−1) lies 0.65 eV above the valence-band top and 3.29 eV below the conduction-band bottom. No positive state was found to be stable in the gap (but no starting structure put a second hole into the first one's distortion).", "Counting from the valence-band top, the study from r²SCAN's energies, in the same gap, has (0/−1) at 0.94 eV. That study's energy at a charge of 0 isn't plain r²SCAN's, whose self-interaction tends to spread a carrier. The trapped hole's energy is taken from its orbital, as calculated in the same structure without that carrier.", "At a charge of −1, it has 6 O at 1.96 to 2.03 Å, where Te had 6 O at 1.92 to 1.96 Å. At a charge of 0, with one unpaired electron and 78% of the atoms' spin on one O, it has 6 O at 1.95 to 2.12 Å, where Te had 6 O at 1.92 to 1.96 Å.", "With self-interaction taken out, the study in r²SCAN traps a hole 0.94 eV from the valence-band top, at a charge of 0. Methods can differ by half an eV or more on such a carrier, even on one structure.", "HSE06 often makes so wide a gap too narrow, by a few tenths of an eV or, in the widest, by over 2 eV, so levels may lie further from one edge or both than is given, and one just inside the true gap may be missed."]}, "run_times": {"this_property": ["Our DFT code, r²SCAN single point (12 atoms, 72 k-points): 8 s on 4 vCPUs (Intel Xeon).", "Our DFT code, HSE06 single point (12 atoms, 64 k-points): 36 s on 16 vCPUs (Intel Xeon).", "Our DFT code, r²SCAN single point with band energies (12 atoms, 108 k-points, bands at 4 k-points): 10 s on 4 vCPUs (Intel Xeon).", "Our DFT code, r²SCAN DFPT Γ-point phonons, permittivity and Born charges with their ground state (12 atoms, 72 k-points, further k-points of its own for the field's response): 27 s on 16 vCPUs (AMD EPYC).", "pydefect, finite-size charge corrections, 14 runs: 2 to 4 s each on 4 vCPUs (AMD EPYC), summing to 36 s.", "Its runs, timed or not, include those on the perfect crystal, and the semilocal search for the defect's structures."]}}